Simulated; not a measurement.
{"material": "amorphous Al₇₀Ta₃₀ oxide", "family": "amorphous high-κ oxides", "design": {"base": "Al", "second": "Ta", "second_percent": 30, "third": null, "third_percent": 0, "fourth": null, "fourth_percent": 0, "nitrogen": 0}, "nominal_atomic_percent": {"Al": 25.0, "O": 64.29, "Ta": 10.71}, "method": "One cell of this glass, which learned potentials quenched from the melt and DFT then relaxed. One cell's values scatter about the glass's. Springs kept the hot anions from pairing. So fast a quench leaves more disorder than a real glass has, and the composition may really crystallise or unmix. VASP then calculated the cells in r²SCAN+rVV10 at one k-point, without spin. A cell counts as relaxed if no force is over 0.15 eV/Å. A learned potential proposes how the ions follow a strain or a field, and directions in which it slides are pinned. That can leave one cell's modulus a fifth too high. The moduli are Voigt's averages, an upper bound. Neighbours are counted within 1.32 times the cation's usual distance to its three nearest anions, and their means are over the cations. The mean bond length averages each kind of bond's median. The formation energy is from the elements' crystals and molecules, whose runs had their own cutoff and k-meshes, with no correction. The electrons' responses are plain r²SCAN's. The spectrum is of independent electrons on a finer mesh, with the empty bands raised by HSE06's shift. Tauc's line is fitted where α is 30,000 to 200,000 per cm, and no gap is given where it ends well below the cells' lowest transitions. The index is at 633 nm, from ε∞ in a finite field, with that spectrum's dispersion.", "check_against_measurements": {"summary": "Against measurements on dense films and bulk glasses of oxides and oxynitrides, this method's mean error, and its root-mean-square error in a change, were: density 1% low and 5% (45 cases); Young's modulus 18% low and 21% (29 cases); index 1% high and 3% (34 cases); dielectric constant κ 3% low and 37% (76 cases); Tauc gap 13% low and 23% (31 cases, and 1 with no value). Over amorphous materials of all sorts, they were 1% high and 2% for 50 bond lengths, and 1% high and 13% for 53 coordination numbers. No formation energy or thermal conductivity was compared.", "properties": {"density": {"bar": "met", "least_change_taken_as_resolved": "12%"}, "Young's modulus": {"bar": "missed, with an error in a change of 21% (23% among films), against a bar of 11% and 64% for predicting no change", "least_change_taken_as_resolved": "26%"}, "refractive index": {"bar": "missed, with an error in a change of 4.1% among films, against a bar of 3.5% and 19% for predicting no change", "least_change_taken_as_resolved": "7%"}, "dielectric constant κ": {"bar": "missed, with an error in a change of 37% (45% among films), against a bar of 15% and 90% for predicting no change", "least_change_taken_as_resolved": "57%"}, "Tauc gap": {"bar": "missed, with an error in a change of 23%, against a bar of 9% and 39% for predicting no change", "least_change_taken_as_resolved": "26%"}, "mean bond length": {"bar": "missed, with an error in a change of 2.7% among films, against a bar of 2% and 22% for predicting no change", "least_change_taken_as_resolved": "4%"}, "mean coordination number": {"bar": "missed, with an error in a change of 13% (15% among films), against a bar of 10% and 69% for predicting no change", "least_change_taken_as_resolved": "17%"}}}, "atoms_in_the_cell": {"Al": 25, "O": 65, "Ta": 11}, "density_g_per_cm3": 5.183, "youngs_modulus_gpa": 133.365, "mean_coordination": 4.972, "mean_bond_length_angstrom": 1.874, "formation_energy_ev_per_atom": -3.144, "static_dielectric_constant": 11.61, "refractive_index": 1.845, "tauc_gap_ev": 4.881, "bulk_modulus_gpa": 97.498, "shear_modulus_gpa": 52.423, "electronic_dielectric_constant": 3.312, "hse06_gap_between_levels_at_gamma_ev": 4.39, "failures": [], "structure_from_the_learned_potential": {"cubic_cell_side_angstrom": 10.624, "positions_angstrom": {"Al": [[5.101, 4.811, 9.093], [0.457, 2.919, 3.174], [9.855, 3.531, 6.073], [9.681, 1.9, 8.769], [6.536, 1.114, 1.881], [2.51, 8.268, 3.708], [4.307, 6.958, 0.967], [8.554, 3.217, 0.382], [10.502, 5.851, 8.036], [1.343, 0.376, 4.732], [5.539, 4.013, 1.384], [4.329, 0.193, 4.155], [2.138, 3.388, 5.522], [5.636, 8.597, 2.824], [7.957, 2.895, 4.223], [1.524, 1.46, 7.735], [9.231, 8.366, 9.39], [7.289, 5.509, 6.599], [0.995, 6.306, 5.272], [8.245, 5.01, 8.99], [2.951, 5.19, 2.997], [7.144, 0.197, 9.182], [7.101, 9.041, 0.627], [7.681, 0.918, 6.649], [8.702, 6.077, 1.083]], "O": [[5.678, 8.319, 7.651], [9.135, 4.91, 7.165], [2.331, 8.734, 8.22], [9.995, 6.247, 4.669], [0.895, 6.791, 7.017], [9.694, 3.331, 4.194], [9.298, 1.519, 0.029], [4.379, 2.688, 1.121], [9.68, 10.197, 1.84], [9.12, 8.285, 3.358], [4.827, 4.968, 2.804], [3.951, 5.841, 8.248], [0.467, 1.632, 2.017], [1.484, 2.125, 4.482], [8.084, 5.636, 2.623], [7.117, 9.707, 2.377], [7.661, 9.173, 9.506], [7.644, 7.164, 6.079], [2.278, 0.607, 0.525], [9.99, 8.911, 7.841], [2.728, 5.872, 1.25], [8.198, 2.43, 5.954], [6.217, 2.973, 3.841], [6.966, 2.86, 1.227], [6.556, 0.287, 0.22], [10.29, 0.074, 4.369], [4.326, 1.029, 5.698], [10.491, 6.431, 1.247], [7.993, 1.37, 3.125], [5.071, 0.643, 2.695], [7.497, 4.772, 4.967], [2.648, 2.667, 6.998], [2.006, 3.306, 10.456], [3.962, 7.916, 2.642], [9.175, 6.614, 8.972], [1.546, 4.161, 2.572], [0.853, 4.515, 5.806], [8.74, 3.329, 9.187], [5.493, 5.917, 5.834], [2.271, 6.454, 4.045], [3.262, 1.036, 8.629], [4.665, 3.079, 9.057], [10.079, 3.918, 1.087], [5.273, 9.365, 4.524], [6.669, 5.145, 8.221], [0.597, 1.049, 9.214], [1.34, 8.538, 2.383], [6.152, 0.824, 7.759], [6.466, 7.422, 3.904], [10.607, 2.426, 7.28], [10.606, 9.124, 10.493], [7.892, 4.973, 0.078], [3.783, 7.8, 6.106], [3.967, 7.825, 10.081], [1.146, 8.358, 5.135], [7.745, 10.318, 5.39], [5.142, 5.295, 0.188], [5.871, 7.915, 1.153], [8.515, 7.815, 0.696], [8.528, 0.716, 8.178], [3.393, 4.143, 4.586], [5.276, 3.402, 6.404], [2.701, 10.118, 4.04], [0.738, 5.282, 9.457], [1.376, 0.114, 6.532]], "Ta": [[3.291, 2.019, 10.425], [5.316, 4.338, 4.711], [4.523, 1.908, 7.324], [5.611, 7.907, 5.745], [1.081, 4.874, 0.634], [8.624, 10.263, 3.714], [10.327, 8.36, 1.683], [8.279, 6.625, 4.182], [3.95, 7.686, 8.258], [0.278, 0.556, 0.552], [0.973, 8.835, 6.971]]}}, "structure_relaxed_by_dft": {"cubic_cell_side_angstrom": 10.588, "positions_angstrom": {"Al": [[5.084, 4.806, 9.081], [0.356, 2.948, 3.008], [9.821, 3.507, 6.042], [9.676, 1.857, 8.751], [6.52, 1.087, 1.848], [2.485, 8.257, 3.671], [4.306, 6.922, 0.974], [8.58, 3.164, 0.427], [10.499, 5.79, 7.994], [1.313, 0.433, 4.662], [5.557, 4.004, 1.42], [4.279, 0.226, 4.094], [2.105, 3.398, 5.464], [5.608, 8.568, 2.815], [7.921, 2.887, 4.197], [1.54, 1.456, 7.69], [9.209, 8.328, 9.314], [7.246, 5.521, 6.627], [1.009, 6.318, 5.26], [8.261, 4.964, 8.976], [2.957, 5.175, 2.994], [7.091, 0.168, 9.119], [7.066, 9.006, 0.607], [7.648, 0.89, 6.613], [8.591, 6.076, 1.127]], "O": [[5.653, 8.339, 7.679], [9.097, 4.876, 7.15], [2.299, 8.758, 8.217], [9.984, 6.229, 4.622], [0.92, 6.788, 7.014], [9.64, 3.344, 4.164], [9.324, 1.474, 0.053], [4.353, 2.735, 1.129], [9.631, 10.128, 1.827], [9.054, 8.246, 3.347], [4.804, 5.018, 2.787], [3.933, 5.84, 8.244], [0.56, 1.498, 2.057], [1.419, 2.169, 4.428], [7.965, 5.597, 2.647], [7.066, 9.698, 2.344], [7.641, 9.124, 9.461], [7.646, 7.166, 6.089], [2.342, 0.537, 0.487], [9.938, 8.909, 7.777], [2.7, 5.847, 1.223], [8.161, 2.391, 5.91], [6.21, 3.054, 3.754], [6.96, 2.819, 1.201], [6.498, 0.272, 0.185], [10.224, 0.059, 4.382], [4.305, 1.074, 5.622], [10.395, 6.338, 1.265], [7.956, 1.364, 3.118], [5.036, 0.686, 2.652], [7.462, 4.77, 5.005], [2.641, 2.689, 6.949], [1.97, 3.238, 10.449], [3.939, 7.897, 2.618], [9.175, 6.583, 8.934], [1.584, 4.139, 2.568], [0.837, 4.531, 5.817], [8.793, 3.303, 9.198], [5.485, 5.957, 5.862], [2.281, 6.441, 4.028], [3.255, 1.031, 8.563], [4.658, 3.073, 9.019], [10.09, 3.752, 1.296], [5.212, 9.362, 4.482], [6.661, 5.125, 8.244], [0.63, 1.008, 9.17], [1.328, 8.486, 2.341], [6.11, 0.8, 7.702], [6.447, 7.429, 3.919], [10.572, 2.393, 7.244], [10.562, 9.044, 10.438], [7.934, 4.912, 0.108], [3.775, 7.835, 6.113], [3.934, 7.833, 10.084], [1.152, 8.318, 5.092], [7.672, 10.212, 5.387], [5.15, 5.287, 0.208], [5.865, 7.86, 1.157], [8.459, 7.784, 0.708], [8.484, 0.713, 8.152], [3.394, 4.152, 4.576], [5.294, 3.425, 6.371], [2.658, 10.111, 3.974], [0.706, 5.204, 9.451], [1.406, 0.134, 6.459]], "Ta": [[3.315, 2.0, 10.386], [5.311, 4.388, 4.698], [4.498, 1.922, 7.267], [5.612, 7.95, 5.752], [1.081, 4.836, 0.671], [8.574, 10.211, 3.701], [10.264, 8.294, 1.67], [8.246, 6.588, 4.209], [3.915, 7.693, 8.259], [0.343, 0.487, 0.541], [0.971, 8.837, 6.925]]}}, "run_times": ["melt and quench on the learned potential PET-MAD-S 1.6, 4 runs (100 to 101 atoms): 6,204 to 6,573 s each on 4 vCPUs (AMD EPYC).", "r²SCAN+rVV10 relaxation in VASP, 6 runs (100 to 101 atoms): 258 to 634 s each on 16 vCPUs (AMD EPYC, Intel Xeon).", "r²SCAN response to a field in VASP, 4 runs (100 to 101 atoms): 658 to 1,404 s each on 16 vCPUs (AMD EPYC, Intel Xeon).", "r²SCAN+rVV10 force constants in VASP, 4 runs (100 to 101 atoms): 365 to 832 s each on 16 vCPUs (AMD EPYC, Intel Xeon).", "r²SCAN+rVV10 elastic constants in VASP, 6 runs (100 to 101 atoms): 589 to 1,358 s each on 16 vCPUs (AMD EPYC).", "HSE06 levels in VASP, 4 runs (100 to 101 atoms): 77 to 255 s each on 16 vCPUs (AMD EPYC, Intel Xeon).", "r²SCAN optical spectrum in VASP, 4 runs (100 to 101 atoms): 444 to 946 s each on 16 vCPUs (AMD EPYC, Intel Xeon).", "melt and quench on the learned potential PET-MAD-S 1.6 (with VASP's single points, to correct its pressure), 2 runs (101 atoms): 3,114 to 3,318 s each on 4 vCPUs (Intel Xeon)."]}